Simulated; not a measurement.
{"material": "amorphous B₆₄N₂₉H₇ at 3.092 g/cm³", "nominal_atomic_percent": {"B": 64.0, "H": 7.0, "N": 29.0}, "how_its_cells_were_made": "Learned potentials (NEPs) cooled 6 melts of about 107 atoms (starting temperature 4000 K) at 8.8 to 140 K/ps, at the stated density. Of several coolings of each, the amorphous one of lowest energy was annealed by the learned potential PET-MAD. The amorphous ones were 6 from NEP89. VASP, in r²SCAN+rVV10 without spin, then relaxed each glass's atoms at 0 K. Springs hindered gas molecules from forming while it was hot. The density is an input. So fast a quench leaves far more dangling bonds than a real film has, and the composition may really crystallise or unmix.", "cell": "Number 3 of 6. One cell's values scatter about the glass's.", "atoms_in_the_cell": {"B": 68, "H": 7, "N": 31}, "structure": {"method": "A learned potential's quench, last relaxed in r²SCAN+rVV10 by our DFT code.", "cubic_cell_side_angstrom": 8.581, "positions_angstrom": {"B": [[0.97, 4.76, 0.65], [5.68, 0.63, 8.5], [2.11, 6.95, 2.34], [1.81, 6.19, 0.53], [1.27, 5.07, 4.65], [7.9, 8.12, 0.6], [5.53, 2.78, 4.31], [0.52, 7.44, 5.4], [3.77, 7.58, 7.05], [6.77, 0.71, 4.89], [3.97, 3.17, 6.28], [5.38, 7.1, 5.19], [7.23, 4.21, 0.41], [2.62, 3.37, 8.41], [7.33, 0.11, 7.71], [8.23, 4.5, 2.66], [2.26, 8.27, 7.09], [1.82, 1.06, 8.01], [6.51, 0.13, 1.4], [7.06, 6.44, 2.77], [8.08, 2.96, 4.72], [8.12, 6.51, 1.41], [4.28, 0.77, 5.17], [5.62, 2.29, 0.25], [4.97, 5.42, 6.74], [7.3, 2.54, 0.59], [3.41, 0.98, 7.5], [0.06, 6.36, 6.54], [6.43, 3.34, 6.67], [1.91, 5.38, 2.08], [1.2, 5.54, 7.55], [0.48, 0.76, 4.04], [1.02, 0.72, 1.08], [5.2, 1.27, 1.64], [4.93, 3.79, 0.03], [0.87, 7.52, 1.36], [1.46, 2.92, 6.3], [3.36, 0.25, 3.04], [3.33, 2.6, 3.84], [3.71, 8.07, 0.69], [3.21, 4.41, 2.11], [1.88, 0.81, 4.84], [0.39, 6.85, 2.95], [0.36, 2.29, 0.06], [0.13, 4.62, 6.75], [6.56, 4.93, 4.69], [2.06, 7.94, 0.25], [4.4, 6.63, 2.56], [7.24, 5.69, 7.07], [8.56, 2.96, 3.09], [6.7, 1.77, 7.63], [2.57, 5.28, 6.64], [5.76, 2.63, 2.66], [2.91, 7.15, 4.85], [7.72, 7.82, 6.43], [5.68, 6.2, 0.47], [7.16, 7.77, 3.91], [7.99, 1.12, 1.16], [6.64, 7.12, 1.31], [6.21, 0.72, 3.13], [0.49, 1.46, 2.58], [3.4, 5.79, 0.19], [5.66, 4.54, 2.31], [4.07, 4.93, 4.42], [7.37, 2.07, 2.36], [1.48, 2.78, 2.11], [5.9, 7.6, 2.76], [8.17, 1.15, 6.61]], "H": [[1.88, 1.97, 5.48], [5.11, 1.66, 6.77], [7.41, 5.56, 5.22], [6.04, 7.26, 7.32], [3.2, 1.36, 1.36], [5.22, 3.4, 1.93], [0.75, 6.76, 7.55]], "N": [[0.75, 1.92, 7.23], [2.66, 5.58, 5.06], [4.18, 7.82, 5.49], [5.24, 5.64, 5.17], [2.78, 3.09, 2.69], [6.65, 3.47, 5.13], [3.72, 6.03, 7.26], [6.83, 5.03, 3.17], [5.86, 4.75, 0.79], [4.35, 5.13, 2.91], [3.83, 0.63, 1.73], [4.41, 8.57, 8.06], [4.29, 6.69, 1.02], [3.2, 1.14, 4.16], [0.06, 7.83, 4.03], [8.02, 1.44, 5.13], [0.77, 5.39, 3.29], [7.41, 4.28, 7.38], [0.61, 3.87, 5.49], [8.22, 5.01, 1.17], [1.35, 3.26, 0.62], [3.13, 7.43, 3.29], [4.14, 1.66, 6.41], [3.56, 4.24, 0.55], [6.65, 7.84, 5.33], [6.0, 6.25, 7.51], [5.06, 3.95, 7.04], [1.85, 8.05, 5.6], [5.53, 1.26, 4.53], [2.65, 3.63, 6.89], [4.12, 3.44, 4.77]]}}, "density": {"method": "It's an input.", "g_per_cm3": 3.09}, "pressure": {"method": "The static pressure at that density, in r²SCAN+rVV10 by our DFT code.", "known_error": "It was within 1.5 GPa of VASP's in 19 films. It depends on the quench, and isn't a prediction of a deposited film's stress.", "caution": "Some of these results are doubtful; see the notes after them.", "gpa": 25.2, "notes_on_the_results": {"caution": ["At this density the quenched network is strongly compressed, so the values below aren't those of a film that is free of stress."]}}, "thermal_conductivity": {"method": "Calculated by the harmonic theory of Allen and Feldman, in r²SCAN+rVV10 without spin, by our plane-wave PAW DFT code. That relaxed the cell's atoms again at its volume, to 0.003 eV/Å, and found its force constants by perturbation theory, at 500 eV and the k-point (¼, ¼, ¼). They were interpolated to 4×4×4 wavevectors, with the long-ranged forces of the Born charges. A mode's diffusivity sums its couplings to the others by the heat flux, and we gave that sum's delta function a Gaussian's standard deviation of 2.5 meV, which is four spacings of the lower half of the modes. The modes have Bose–Einstein statistics, and the structure is frozen at every temperature. Anharmonicity, the long free paths of sound waves, any electrons' heat and a film's interfaces are left out.", "known_error": "It failed its check, and can read far too low. For 17 films of silicon nitride, silicon and carbon at room temperature, it gave a median 0.7 of the measured value, and 0.4 to 1.0 for eight in ten. It told them apart no better than one constant does. Hydrogenated silicon came out at a third of the measured value, and a bulk diamond-like carbon at under a tenth. Three carbon films read 0.8 to 1.5 at room temperature, and 0.4 to 0.9 at 100 K.", "cautions": ["Some of these results are doubtful; see the notes after them."], "at_300_k_w_per_m_k": 2.29, "along_x_y_and_z_at_300_k_w_per_m_k": [2.34, 2.23, 2.3], "by_temperature_w_per_m_k": {"100 K": 0.51, "150 K": 0.999, "200 K": 1.49, "250 K": 1.93, "300 K": 2.29, "400 K": 2.81, "500 K": 3.15, "600 K": 3.37}, "notes_on_the_results": {"cautions": ["In this cell, halving or doubling the Gaussian changes the value at 300 K by 15%.", "In this cell, halving or doubling the Gaussian changes the value at 100 K by 45%."]}}, "dielectric_response": {"method": "Perturbation theory in r²SCAN+rVV10 by our DFT code, on a shifted 2×2×2 mesh, with the ions' part from the harmonic modes at Γ. One soft mode can dominate that part in a cell.", "known_error": "These weren't checked against measurements, and defect levels in a quenched cell's gap can inflate them. In 16 cells the electronic constant was a median 7% above that of a method in VASP, and the static one 11%.", "electronic_dielectric_constant": 9.74, "static_dielectric_constant": 15.4, "mean_born_charges_e": {"B": 1.04, "H": 0.04, "N": -2.3}}, "run_times": ["r²SCAN+rVV10 relaxation, perturbation theory with a field and Allen–Feldman sums in our DFT code (106 atoms): 374 s on 16 vCPUs (AMD EPYC)."]}